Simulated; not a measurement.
{"property": "core-level binding energies and their shifts (XPS)", "surface": "bare W(110)", "species": "EtOH (ethanol), adsorbed whole. Its O is bonded to 1 W of the surface.", "structure_from": "r²SCAN+rVV10 in our DFT code relaxed it, after a search with a learned potential. It's the lowest structure found in which the adsorbate stays whole, and its reactions, which may lead lower, weren't searched for. In that functional it lies at -1.14 eV from the clean slab and the free adsorbate.", "series": ["Core levels after adsorption of water and the alcohols, ROH, on bare W(110), changing the group R", "Core levels after adsorption of ethyl compounds, EtX, on bare W(110), changing the head group X", "Core levels after adsorption of EtOH on the close-packed faces of bare metals, changing the metal", "Core levels after adsorption of EtOH on the metals, nitrides and oxides that meet in selective deposition, changing the surface"], "slab": "The slab was cut from the bulk crystal, with 4 atomic layers. The lowest 2 are held at the bulk's places. Here its cell has 64 W, 2 C, O and 6 H in all, on 1.13 nm², which makes 0.88 of the added species per nm².", "definition": "A binding energy is the energy that takes one electron out of that atom's core shell, with the other electrons relaxed and the nuclei held, as in the main line of an X-ray photoelectron spectrum (XPS). It counts from the Fermi level. For a shift from a gas, the clean face's work function is added. A shift is this line less the other, so that a positive one is a higher binding energy. Its initial-state part is the change in the depth of the shell's Kohn–Sham level without a hole, and its final-state part is the rest, which is negative where the hole is better screened. Satellites, multiplets and vibrations are left out.", "method": "Plane-wave PAW DFT in VASP 6.6.1, in r²SCAN, RPBE and PBEsol, all on that one structure, with a cutoff of 450 eV, real-space projectors, Gaussian smearing of 0.15 eV, a Γ-centred 3×3 mesh, and the Coulomb kernel cut off across the vacuum. The PAW files are W_sv_GW, C, O and H. Each energy is the difference of two self-consistent total energies, with and without the hole (ΔSCF). The hole is spherical and has no spin, and the rest of the core is frozen. The runs have no spin. The electron goes to the Fermi level. Our own classical correction, for a charge and its mirror image with the calculated dipole, takes out the repulsion of the hole's periodic images. Charges are Bader's, from critic2, and count the hole's own. They're only a rough guide to a shift, since a hole makes its atom's basin swell, and the border between two atoms of one element moves easily. So a species' gain of Bader electrons overstates what the hole draws from the slab, most of all where its atom is bonded to the surface. A bond here is a distance within about 0.4 Å of the sum of two covalent radii.", "scale": "The calculation gives only differences, so each functional is made to match one measured line of each element, which no shift depends on: O 1s at 539.9 eV in H2O gas (as given by Ozaki et al., 2016); C 1s at 290.84 eV in CH4 gas (as given by Wang and Chong, 2025); W 4f7/2 at 31.4 eV from the Fermi level in tungsten (as given by the X-Ray Data Booklet).", "known_errors": "Our lab check was on faces of metals, clean and with atoms or small molecules. r²SCAN missed 19 measured shifts of the substrate's own top atoms by 0.07 eV on average, or 20% of their mean size (RPBE by 0.06 eV and PBEsol by 0.06 eV), and by 0.1 at most, and had the right sign in 15 of the 15 of 0.2 eV or more. It missed 34 binding energies by 0.20 eV on average, or 0.05% (RPBE by 0.26 eV and PBEsol by 0.27 eV), and by 0.7 at most. In a change of those from one species or surface to another it missed by 0.29 eV, or 23% of the changes' mean size. That met our own marks. It had no case like this one, with such a species on this sort of substrate, so these values' errors may be larger. On the molecules by which we chose the PAW files, r²SCAN's shifts differed on average from those of all-electron PySCF, whose whole core relaxes, by 0.03 eV for O (2%; 8 molecules; 0.05 eV in the final-state part alone), 0.05 eV for C (1%; 10 molecules; 0.03 eV in the final-state part alone) and 0.07 eV for W (1%; 4 molecules; 0.03 eV in the final-state part alone). In tests on Al, Cu or Ru, a line moved by 0.02 eV on average and 0.07 at most with the holes twice as far apart, at the same coverage (6 holes, in PBEsol); by 0.01 eV on average and 0.02 at most with a finer k-mesh (6 holes, in PBEsol); by 0.04 eV on average and 0.14 at most with a cutoff of 600 eV and exact projectors (6 holes, in r²SCAN). At the top of a tall species the holes' distance moved one by 0.11 eV. No thicker slab of a metal was tested. No shift of a surface species from a free molecule was checked against measurements, and such a one also has the error of the face's vacuum level. The lines are for this coverage, and include the field of the species in the other cells. In three PBEsol tests outside metals, a quarter of the coverage moved a line by 0.14 to 0.37 eV, or 14 to 27% of the species' change to the vacuum level. A line also depends on its structure: bonds 0.02 Å shorter moved one molecule's Hf 4f by 0.22 eV.", "substrate": {"about": "Its own lines are of a hole in a supercell of 64 atoms of the bulk crystal, at the slab's calculated lattice. The scales' crystals have lattices of their own, so even a pure metal's line can differ a little from the one that sets its scale.", "binding_energy_eV": {"W 4f7/2": {"r²SCAN": 31.39, "RPBE": 31.39, "PBEsol": 31.39}}, "clean_face's_work_function_eV": {"r²SCAN": 4.92, "RPBE": 4.68, "PBEsol": 4.92}, "work_function_with_the_species_in_r²SCAN_eV": 3.9}, "lines": [{"line": "O 1s", "atom": "O1", "which_is": "O in EtOH, bonded to H and C, and to W of the surface", "atoms_like_it_with_itself": 1, "bond_lengths_ang": {"H": [0.97], "C": [1.46], "surface W": [2.2]}, "height_over_the_clean_face's_outermost_heavy_atom_ang": 2.3, "binding_energy_eV": {"r²SCAN": 533.55, "RPBE": 533.53, "PBEsol": 533.59}, "shifts": [{"from": "free EtOH's O bonded to H and C", "eV": {"r²SCAN": -0.3, "RPBE": -0.52, "PBEsol": -0.33}, "initial-state_part_in_r²SCAN_eV": 3.03, "final-state_part_in_r²SCAN_eV": -3.33}], "in_r²SCAN": {"bader_charge_without_and_with_the_hole_e": [-1.25, -0.88], "species'_gain_of_bader_electrons_with_the_hole": 0.45, "correction_for_the_hole's_images_already_included_eV": -0.02}}, {"line": "C 1s", "atom": "C2", "which_is": "C in EtOH, bonded to 2 H, O and C", "atoms_like_it_with_itself": 1, "bond_lengths_ang": {"H": [1.09, 1.09], "O": [1.46], "C": [1.51]}, "height_over_the_clean_face's_outermost_heavy_atom_ang": 3.4, "binding_energy_eV": {"r²SCAN": 286.79, "RPBE": 286.73, "PBEsol": 286.69}, "shifts": [{"from": "free EtOH's C bonded to 2 H, O and C", "eV": {"r²SCAN": -0.63, "RPBE": -0.85, "PBEsol": -0.74}, "initial-state_part_in_r²SCAN_eV": 1.83, "final-state_part_in_r²SCAN_eV": -2.46}], "in_r²SCAN": {"bader_charge_without_and_with_the_hole_e": [0.47, -0.64], "species'_gain_of_bader_electrons_with_the_hole": 0.44, "correction_for_the_hole's_images_already_included_eV": -0.07}}, {"line": "C 1s", "atom": "C3", "which_is": "C in EtOH, bonded to 3 H and C", "atoms_like_it_with_itself": 1, "bond_lengths_ang": {"H": [1.09, 1.09, 1.09], "C": [1.51]}, "height_over_the_clean_face's_outermost_heavy_atom_ang": 3.7, "binding_energy_eV": {"r²SCAN": 285.24, "RPBE": 285.26, "PBEsol": 285.17}, "shifts": [{"from": "free EtOH's C bonded to 3 H and C", "eV": {"r²SCAN": -0.57, "RPBE": -0.77, "PBEsol": -0.68}, "initial-state_part_in_r²SCAN_eV": 1.57, "final-state_part_in_r²SCAN_eV": -2.14}], "in_r²SCAN": {"bader_charge_without_and_with_the_hole_e": [0.01, -1.13], "species'_gain_of_bader_electrons_with_the_hole": 0.34, "correction_for_the_hole's_images_already_included_eV": -0.11}}, {"line": "W 4f7/2", "atom": "W4", "which_is": "surface W bonded to 10 W, and to O of the species", "atoms_like_it_with_itself": 1, "bond_lengths_ang": {"W": "2.75 to 3.19", "species O": [2.2]}, "height_over_the_clean_face's_outermost_heavy_atom_ang": 0.1, "binding_energy_eV": {"r²SCAN": 31.44, "RPBE": 31.44, "PBEsol": 31.45}, "shifts": [{"from": "the substrate's own line", "eV": {"r²SCAN": 0.05, "RPBE": 0.05, "PBEsol": 0.06}, "initial-state_part_in_r²SCAN_eV": 0.22, "final-state_part_in_r²SCAN_eV": -0.17}], "in_r²SCAN": {"bader_charge_without_and_with_the_hole_e": [0.23, -0.34], "correction_for_the_hole's_images_already_included_eV": 0.0}}], "agreement_of_the_functionals": {"shifts_whose_sign_they_agree_on": 3, "shifts_whose_sign_they_disagree_on": 0, "other_shifts_within_0.1_eV_of_zero_in_one_or_more": 1, "their_mean_span": "0.16 eV, or 41% of the shifts' mean size"}, "clean_face's_top_atoms'_binding_energies_in_r²SCAN_eV": ["W bonded to 10 W, 0.0 Å deep: 31.16", "W bonded to 14 W, 2.2 Å deep: 31.40"], "structure": {"about": "In Å, with z along the outward normal. The atoms with lines are numbered, and the rest of the species and the slab's nearest atoms follow.", "cell_ang": [[10.951, 0.0, 0.0], [-3.65, 10.325, 0.0], [0.0, 0.0, 22.0]], "atoms": ["O1 0.00 0.00 0.00", "C2 -0.42 -0.93 1.05", "C3 0.68 -1.89 1.40", "W4 -0.03 -0.11 -2.19", "H 1.58 -1.37 1.74", "H 0.96 -2.52 0.55", "H 0.35 -2.55 2.20", "H -1.29 -1.43 0.62", "H -0.73 -0.32 1.90", "H 0.73 0.56 0.29", "W -2.77 -0.12 -2.33", "W 0.88 -2.70 -2.33", "W -0.93 2.50 -2.33", "W 2.73 -0.09 -2.33", "W -0.94 -1.39 -4.48", "W 0.89 1.19 -4.47", "W -1.84 1.18 -4.47", "W 1.79 -1.39 -4.47", "W -1.86 -2.70 -2.32", "W 1.81 2.49 -2.32"]}, "run_times": ["the ground state of a slab in VASP, in PBEsol and then RPBE and then r²SCAN (73 atoms): 4,338 s on 16 vCPUs (Intel Xeon).", "a core hole of a slab in VASP, in PBEsol and then RPBE and then r²SCAN, 4 runs (73 atoms): 3,310 to 6,573 s each on 16 vCPUs (AMD EPYC)."]}